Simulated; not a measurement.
{"formula": "Pd2Cu3", "space_group": "C2/m", "property": "plasma frequency and Fermi velocity", "method": {"name": "r²SCAN", "program": "The DFT code and BoltzTraP2 26.3.1", "known_error": "In our tests on 28 metals, its plasma frequencies missed the measured ones by 13% in the median and were mostly too high, most of all in the magnets Fe and FeSn, at 1.7 and 2.6 times the measured."}, "notes": ["BoltzTraP2 interpolated the bands from 2414 irreducible k-points. The sums over the Fermi surface are at 300 K, without spin–orbit coupling. The plasma frequency is Drude's, unscreened. All electrons are taken to have one mean free path λ, which isn't calculated. Correlations that make electrons heavier are left out."], "structure": {"cell": {"a": 8.21, "b": 3.757, "c": 5.813, "beta": 133.76}, "sites": [["Pd", "4i", 0.4077, 0, 0.2002], ["Cu", "2a", 0, 0, 0], ["Cu", "4i", 0.1974, 0, 0.5943]], "relaxed_in": "r²SCAN", "starting_structure": "a calculated one from the Alexandria database"}, "values": {"plasma_frequency_eV": 5.74, "rms_fermi_velocity_1e5_m_per_s": 7.39, "resistivity_times_mean_free_path_1e-16_ohm_m2": 11.7, "lowest_plasma_frequency_eV": 5.3, "highest_plasma_frequency_eV": 6.33, "resistivity_times_mean_free_path_along_best_axis_1e-16_ohm_m2": 10.3, "resistivity_times_mean_free_path_along_worst_axis_1e-16_ohm_m2": 13.2}, "ground_state": {"method": "r²SCAN", "program": "dft", "energy_above_hull_meV_per_atom": 13, "magnetic_order": "none"}, "notes_on_the_results": {"notes": ["The plasma frequency is 6.33 eV along a, 5.54 normal to the ab plane and 5.30 along b, with a root mean square of 5.74. On their own k-mesh, these sums have 0.30 states per eV and atom at the Fermi level.", "The resistivity times λ is 10.3 × 10⁻¹⁶ Ω m² along a, 12.0 normal to the ab plane and 13.2 along b, with a harmonic mean of 11.7."]}, "run_times": {"this_property": ["r²SCAN single point with band energies, 3 runs (5 atoms, 768 k-points, bands at 320 k-points): 22 to 31 s each on 4 vCPUs (AMD EPYC), summing to 78 s.", "r²SCAN single point with band energies, 3 runs (5 atoms, 768 k-points): from 11 s (bands at 814 k-points) to 16 s (bands at 1,207 k-points) on 16 vCPUs (AMD EPYC), summing to 40 s.", "BoltzTraP2, band interpolation and Boltzmann transport, 3 runs (5 atoms, 4 bands): from 8 s (320 irreducible k-points) to 35 s (2,414 irreducible k-points) on 4 vCPUs (AMD EPYC), summing to 52 s.", "Together these used 19 vCPU-minutes."]}}